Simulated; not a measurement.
{"subject": "A step of wet etching: the Si–C bond of Si(OH)₃–CH₂SiH₃, attacked in water by HO₂⁻, as an oxidant, with 3 further water molecules", "context": "The cluster is a free molecule that stands for one site of SiC or SiCO, with no lattice to hold it. The etchant is met in the SC-1 clean. Clusters and etchants are crossed systematically, so this needn't be a workable etch, and one step's rate isn't a film's etch rate.", "cluster_smiles": "O[Si:1](O)(O)[CH2:2][SiH3]", "etchant_smiles": "[O-:3][OH:4]", "numbered_atoms": "1 is the centre, 2 leaves it, and 3 or an atom like it attacks, and parts from 4. Protons on N, O, S and halogens are free to move, so the names are of the starting forms.", "total_charge": -1, "method": {"search": "A learned potential (OrbMol-v2), with a correction for the solvent that we fitted to DFT, searched at random for the complexes, intermediates and saddles, with protons passing directly or by way of the other molecules. It kept only paths on which the named etchant breaks the named bond, though a water may bind the centre too, and which leave the cluster's other bonds whole. So an attack by another of the molecules, on another bond or on a capping group may be faster. Most of that search ran on a quicker network that we taught to copy the potential, which then refined the lowest. All structures are closed shells, so no path by way of radicals, or of the solid's own electrons and holes, was searched.", "structures_and_vibrations": "B3LYP-D4 in PySCF, in a C-PCM continuum of water with SMD's radii (but at least 2 Å for metals), then converged the lowest candidates, followed each saddle downhill to both its ends by relaxations in short steps, and gave the vibrations, by differences of its forces. Its basis is def2-SVP on H to F, and def2-TZVP on heavier atoms without the main groups' f functions, with diffuse functions on N, chalcogens and halogens. Every structure, vibration and energy here is from DFT or beyond. ", "energies": "Final energies are single points by PySCF, in the def2-TZVPD basis with density fitting, in SMD's continuum of water at 25 °C, with SMD18's radii for Br and I and at least 2 Å for each metal. Elements past Kr have def2's scalar-relativistic core potentials, and there is no other relativity, no spin–orbit coupling and no counterpoise correction. The second continuum is C-PCM, with 1.2 times the van der Waals radii (1.32 Å for H, and at least 2.4 Å for metals) and no surface tensions. The values in a vacuum are on the same structures. There most ions with two or more negative charges don't bind their last electrons, which only the basis holds in. CCSD(T) is a composite estimate of its basis limit in a vacuum, with ωB97M-V's solvation energy added: Hartree–Fock in quadruple zeta, MP2's correlation extrapolated from triple and quadruple zeta (both by PySCF), and Psi4's DLPNO-CCSD(T) less its local MP2 in triple zeta, with its normal cut-offs, but for a tight one on pairs and looser ones on triples. The bases are jun-cc-pV(n+d)Z for H, B to F and Al to Cl, cc-pwCVnZ for the d block, and aug-cc-pwCVnZ less its highest diffuse shell for the heavier p block, with core potentials from Cu on. The d block's outer cores and the heavier p block's d shells are correlated, and other cores are frozen. On 14 small reactions of ours, the local approximation was 0.014 eV (0.6% of their mean size) from canonical CCSD(T) on average, and at most 0.04 eV (3%), and bound every complex a little too weakly.", "charges_and_bond_orders": "Charges, Wiberg's bond orders (both in intrinsic atomic orbitals) and frontier levels are ωB97M-V's in SMD. Atoms are numbered by their lines in that point's own structure, and angles are in degrees.", "free_energies": "A free energy adds to each method's energy the zero-point and thermal terms of a rigid rotor and harmonic oscillator, with Grimme's free-rotor entropy for soft modes, at 1 mol/L. Each state is the lowest arrangement that was found for it, with no symmetry number or entropy of conformers, so values are for one bond. Changes of conformer and of hydrogen bonds, the moves of protons away from an intermediate's centre or within the reactants' and products' complexes, and a metal's uptake of water are all taken to be fast.", "barriers_and_rates": "The barrier is the largest rise in free energy along the path, from the separate reactants, their complex, or any intermediate that is reached before that rise's top. B3LYP-D4, with estimated thermal terms, judges which minima off the path are so reached. But where such a minimum seemed deep enough to raise the barrier, and its way in lay within about 30 kJ/mol of that top, ωB97M-V at 25 °C settles it for all methods. Every method's barrier is along the path that is lowest by ωB97M-V, which needn't be its own lowest. Rates are Eyring's, with no tunnelling or recrossing. The continuum is that of pure water at 25 °C at every temperature, which is a rough stand-in for a hot or concentrated bath, and its own entropy is counted in the energy. Bringing molecules together costs a gas's entropy here, so a barrier from the separate reactants probably grows too fast with temperature, by roughly 15 kJ/mol in 100 K, and these rates give no reliable activation energy."}, "known_errors": "These calculations missed their check against measurements, in every method. On 31 measured rates of molecules in water, ωB97M-V's barriers are 13 kJ/mol (17%) off on average, which is over a hundredfold in rate. It orders 49 of 53 clearly different pairs of molecules' rates rightly, but its differences are about as far off as the measured ones are large. Against 19 etch rates of Si, Ge and their compounds, each taken as one site's barrier, it's 27 kJ/mol (30%) off, and orders only 16 of 21 clear pairs rightly, so it doesn't predict selectivities. Its 22 activation energies are 30 kJ/mol (51%) too low on average. No molecule tested an oxidation, fluoride's attack on Si, or any bond of Si or Ge but Si–O, and nothing tested HfO₂, ZrO₂, a low-k film or any III–V compound but AlN. In our oxidations by peroxides, ωB97M-V is on average 14 kJ/mol (about 12% of the barrier) above CCSD(T) at 100 highest saddles whose O–O is over 1.7 Å, by up to 49, but on average level with it at 292 shorter ones. So a barrier with a long O–O is probably too high, and its choice between two mechanisms with unlike O–O lengths is unreliable. The products' complex is the lowest oxidised form that was found, which may lie further steps beyond the last saddle. In our own tests, three new searches in place of the one, with an earlier and less thorough way of following them up, moved 102 barriers by 4 kJ/mol (6%) on average, 13 of them by over 10, and by at most 26. Converging and vibrating the structures again in a triple-zeta basis on every atom moved 21 smaller cases' barriers by 1.2 kJ/mol (1.4%) on average, and by at most 4. The forces leave out the grid's response. Adding it, on a finer grid, moved 34 structures' free energies by 0.3 kJ/mol on average (0.4% of a typical barrier), and by at most 3.", "separate_reactants": {"about": "The zero of every level is the cluster alone at 1 mol/L, and the etchant together with its waters at 1 mol/L, each in the continuum. The etchant's waters are arranged as in a further search, for forms with fewer hydrogen bonds, whose softer vibrations lower the free energy. ", "cluster": {"centre": "Si2", "centre's_charge": 1.86, "centre's_neighbours": [{"atoms": "Si2–C5", "group": "CH₂(Si), which leaves", "length_ang": 1.842, "bond_order": 0.78, "charge": -1.14}, {"atoms": "Si2–O1", "group": "OH", "length_ang": 1.65, "bond_order": 0.75, "charge": -0.92, "hydrogen_bonds_accepted": 0, "angle_from_the_leaving_atom": 107}, {"atoms": "Si2–O3", "group": "OH", "length_ang": 1.645, "bond_order": 0.75, "charge": -0.92, "hydrogen_bonds_accepted": 0, "angle_from_the_leaving_atom": 108}, {"atoms": "Si2–O4", "group": "OH", "length_ang": 1.652, "bond_order": 0.75, "charge": -0.91, "hydrogen_bonds_accepted": 0, "angle_from_the_leaving_atom": 115}], "highest_filled_eV": -10.857, "lowest_empty_eV": 0.716}, "etchant_with_its_waters": {"molecules": "HO₂⁻ + 3 H₂O", "highest_filled_eV": -8.871, "imaginary_modes_counted_as_real_per_cm": ["54i"]}}, "mechanism": "oxidation in several steps", "lowest_path_found": [{"point": "the reactants' complex", "molecules": "Si₂CH₇O₃⁻ + H₂O₂ + 3 H₂O", "free_energy_at_25_C_kJ_per_mol": {"ωB97M-V": 2.7, "PBE0-D3(BJ)": -2.8, "r²SCAN-D4": -4.8, "LC-ωPBE-D3(BJ)": 5.0, "ωB97M-V in C-PCM": -2.9}, "energy_without_thermal_terms_by_ωB97M-V_kJ_per_mol": -74.7, "centre": "Si2", "centre's_charge": 1.79, "centre's_neighbours": [{"atoms": "Si2–C5", "group": "CH₂(Si), which leaves", "length_ang": 1.861, "bond_order": 0.74, "charge": -1.14}, {"atoms": "Si2–O1", "group": "OH", "length_ang": 1.671, "bond_order": 0.71, "charge": -0.92, "hydrogen_bonds_accepted": 0, "angle_from_the_leaving_atom": 104}, {"atoms": "Si2–O3", "group": "OH", "length_ang": 1.666, "bond_order": 0.71, "charge": -0.95, "hydrogen_bonds_accepted": 0, "angle_from_the_leaving_atom": 109}, {"atoms": "Si2–O4", "group": "O", "length_ang": 1.606, "bond_order": 0.89, "charge": -1.03, "hydrogen_bonds_accepted": 3, "angle_from_the_leaving_atom": 114}]}, {"point": "saddle 1", "what": "Between the two ends of its descents, Si2–O7 forms.", "unstable_mode_per_cm": "118i", "that_mode_mostly_changes": ["Si2–O7"], "free_energy_at_25_C_kJ_per_mol": {"ωB97M-V": 41.4, "PBE0-D3(BJ)": 49.2, "r²SCAN-D4": 38.6, "LC-ωPBE-D3(BJ)": 52.6, "ωB97M-V in C-PCM": 36.1}, "energy_without_thermal_terms_by_ωB97M-V_kJ_per_mol": -39.0, "centre": "Si2", "centre's_charge": 1.79, "centre's_neighbours": [{"atoms": "Si2–C5", "group": "CH₂(Si), which leaves", "length_ang": 1.866, "bond_order": 0.75, "charge": -1.12}, {"atoms": "Si2–O1", "group": "OH", "length_ang": 1.666, "bond_order": 0.72, "charge": -0.93, "hydrogen_bonds_accepted": 0, "angle_from_the_leaving_atom": 121}, {"atoms": "Si2–O3", "group": "OH", "length_ang": 1.694, "bond_order": 0.66, "charge": -0.95, "hydrogen_bonds_accepted": 0, "angle_from_the_leaving_atom": 98}, {"atoms": "Si2–O4", "group": "OH", "length_ang": 1.659, "bond_order": 0.74, "charge": -0.93, "hydrogen_bonds_accepted": 0, "angle_from_the_leaving_atom": 118}, {"atoms": "Si2–O7", "group": "O(O)", "length_ang": 2.37, "bond_order": 0.2, "charge": -0.54, "hydrogen_bonds_accepted": 2, "angle_from_the_leaving_atom": 79}]}, {"point": "intermediate 1", "what": "an adduct", "molecules": "Si₂CH₉O₅⁻ + 3 H₂O", "free_energy_at_25_C_kJ_per_mol": {"ωB97M-V": 32.0, "PBE0-D3(BJ)": 38.1, "r²SCAN-D4": 29.6, "LC-ωPBE-D3(BJ)": 40.8, "ωB97M-V in C-PCM": 27.3}, "energy_without_thermal_terms_by_ωB97M-V_kJ_per_mol": -56.0, "centre": "Si2", "centre's_charge": 1.76, "centre's_neighbours": [{"atoms": "Si2–C5", "group": "CH₂(Si), which leaves", "length_ang": 1.886, "bond_order": 0.72, "charge": -1.11}, {"atoms": "Si2–O1", "group": "OH", "length_ang": 1.718, "bond_order": 0.63, "charge": -0.85, "hydrogen_bonds_accepted": 2, "angle_from_the_leaving_atom": 118}, {"atoms": "Si2–O3", "group": "OH", "length_ang": 1.689, "bond_order": 0.71, "charge": -0.93, "hydrogen_bonds_accepted": 0, "angle_from_the_leaving_atom": 126}, {"atoms": "Si2–O4", "group": "OH", "length_ang": 1.752, "bond_order": 0.59, "charge": -0.97, "hydrogen_bonds_accepted": 0, "angle_from_the_leaving_atom": 92}, {"atoms": "Si2–O7", "group": "O(O)", "length_ang": 1.884, "bond_order": 0.45, "charge": -0.55, "hydrogen_bonds_accepted": 1, "angle_from_the_leaving_atom": 85}]}, {"point": "saddle 2", "what": "Between the two ends of its descents, C5–O7 forms, Si2–C5 breaks, O7–O8 breaks and H13 moves from O3 to O8.", "unstable_mode_per_cm": "538i", "that_mode_mostly_changes": ["O7–O8", "C5–O7"], "free_energy_at_25_C_kJ_per_mol": {"ωB97M-V": 128.0, "PBE0-D3(BJ)": 111.8, "r²SCAN-D4": 70.1, "LC-ωPBE-D3(BJ)": 160.0, "ωB97M-V in C-PCM": 115.7}, "energy_without_thermal_terms_by_ωB97M-V_kJ_per_mol": 46.9, "centre": "Si2", "centre's_charge": 1.83, "centre's_neighbours": [{"atoms": "Si2–C5", "group": "CH₂(Si), which leaves", "length_ang": 2.117, "bond_order": 0.42, "charge": -0.98}, {"atoms": "Si2–O1", "group": "OH", "length_ang": 1.685, "bond_order": 0.69, "charge": -0.93, "hydrogen_bonds_accepted": 0, "angle_from_the_leaving_atom": 88}, {"atoms": "Si2–O3", "group": "OH", "length_ang": 1.725, "bond_order": 0.62, "charge": -0.91, "hydrogen_bonds_accepted": 1, "angle_from_the_leaving_atom": 164}, {"atoms": "Si2–O4", "group": "OH", "length_ang": 1.666, "bond_order": 0.7, "charge": -0.95, "hydrogen_bonds_accepted": 0, "angle_from_the_leaving_atom": 93}, {"atoms": "Si2–O7", "group": "O(O)", "length_ang": 1.692, "bond_order": 0.64, "charge": -0.55, "hydrogen_bonds_accepted": 0, "angle_from_the_leaving_atom": 70}], "other_changing_bonds": [{"atoms": "C5–O7", "length_ang": 2.206, "bond_order": 0.27}, {"atoms": "O7–O8", "length_ang": 1.753, "bond_order": 0.66}]}, {"point": "the products' complex", "molecules": "SiH₃O₄⁻ + SiCH₆O + 3 H₂O", "free_energy_at_25_C_kJ_per_mol": {"ωB97M-V": -297.8, "PBE0-D3(BJ)": -294.4, "r²SCAN-D4": -301.3, "LC-ωPBE-D3(BJ)": -289.4, "ωB97M-V in C-PCM": -304.1}, "energy_without_thermal_terms_by_ωB97M-V_kJ_per_mol": -388.4, "centre": "Si2", "centre's_charge": 1.88, "centre's_neighbours": [{"atoms": "Si2–C5", "group": "CH₂(O)(Si), which leaves", "length_ang": 4.404, "bond_order": 0, "charge": -0.42}, {"atoms": "Si2–O1", "group": "OH", "length_ang": 1.657, "bond_order": 0.7, "charge": -0.93, "hydrogen_bonds_accepted": 0}, {"atoms": "Si2–O3", "group": "O", "length_ang": 1.589, "bond_order": 0.95, "charge": -1.1, "hydrogen_bonds_accepted": 2}, {"atoms": "Si2–O4", "group": "OH", "length_ang": 1.666, "bond_order": 0.7, "charge": -0.95, "hydrogen_bonds_accepted": 0}, {"atoms": "Si2–O7", "group": "OH", "length_ang": 1.659, "bond_order": 0.7, "charge": -0.95, "hydrogen_bonds_accepted": 0}]}], "barrier": {"at_25_C_kJ_per_mol": {"ωB97M-V": 128.0, "PBE0-D3(BJ)": 114.5, "r²SCAN-D4": 74.9, "LC-ωPBE-D3(BJ)": 160.0, "ωB97M-V in C-PCM": 118.6}, "range_over_the_methods_kJ_per_mol": 85.1, "that_range_as_percent_of_ωB97M-V's_barrier": 66, "by_ωB97M-V_it_runs": "from the separate reactants to saddle 2", "its_parts_by_ωB97M-V_kJ_per_mol": {"energy_in_a_vacuum": -37.5, "the_continuum": 84.3, "zero_point_energy": 15.5, "thermal_enthalpy": -7.3, "minus_T_times_entropy": 73.0}, "the_same_rise_by_the_structures'_B3LYP-D4_kJ_per_mol": 113.2}, "rates": [{"celsius": 25, "barrier_by_ωB97M-V_kJ_per_mol": 128.0, "log10_of_the_rate_per_second_with_1_mol_per_L_of_etchant": {"ωB97M-V": -9.6, "PBE0-D3(BJ)": -7.3, "r²SCAN-D4": -0.3, "LC-ωPBE-D3(BJ)": -15.2, "ωB97M-V in C-PCM": -8.0}, "log10_of_the_dilute_rate_constant_from_the_separate_reactants_by_ωB97M-V_L_per_mol_s": -9.6}, {"celsius": 80, "barrier_by_ωB97M-V_kJ_per_mol": 140.8, "log10_of_the_rate_per_second_with_1_mol_per_L_of_etchant": {"ωB97M-V": -8.0, "PBE0-D3(BJ)": -5.6, "r²SCAN-D4": 0.6, "LC-ωPBE-D3(BJ)": -12.7, "ωB97M-V in C-PCM": -6.1}}], "net_reaction": {"about": "That bond's reaction with the neutral reagent, between separate molecules in the continuum with no explicit water, each at 1 mol/L but for water, which is pure. The path's own products may differ from these, as by taking up water. Against eight measured equilibria, ωB97M-V's net reactions are 28 kJ/mol (109%) too favourable for the four in which HF replaces a borate's OH, and 6 (47%) off on average for the rest.", "smiles": "OO + O[Si](O)(O)C[SiH3] >> O + O[Si](O)(O)OC[SiH3]", "free_energy_at_25_C_kJ_per_mol": {"ωB97M-V": -306.9, "PBE0-D3(BJ)": -299.4, "r²SCAN-D4": -303.5, "LC-ωPBE-D3(BJ)": -303.7, "CCSD(T)": -315.1, "ωB97M-V in C-PCM": -308.7}, "energy_without_thermal_terms_by_ωB97M-V_kJ_per_mol": -322.5}, "other_saddles_or_held_points": {"about": "These are the structures' own B3LYP-D4 energies, with no thermal terms, above the reactants' complex. None is on the paths above.", "list": [{"between": ["the reactants' complex", "an adduct"], "is_a_saddle": true, "energy_kJ_per_mol": 82.9, "changing_bonds_ang": ["Si–O 2.24", "O–H 1.19", "O–H 1.23"]}]}, "starts_in_the_search": 8107, "series": ["Si–CH₂SiH₃, with OH or F on the centre, in which what changes is the number of F groups on the centre", "Si(OH)₃ bound to a bridging C, in which what changes is the group that leaves", "Si(OH)–CH₂SiH₃, with OH or CH₂SiH₃ on the centre, in which what changes is the number of CH₂SiH₃ groups on the centre", "Si(OH)₃ bound to SiH₃ through a bridge, in which what changes is the bridge", "Si(OH)₃–CH₂SiH₃ with each etchant"], "structures_ang": {"the separate cluster": ["O -1.089 -1.054 -1.231", "Si 0.405 -0.538 -0.759", "O 1.176 -1.625 0.206", "O 1.382 -0.367 -2.080", "C 0.154 1.007 0.211", "Si -0.851 0.900 1.792", "H -1.162 -1.797 -1.848", "H 1.518 -2.446 -0.178", "H 1.048 0.132 -2.840", "H -0.332 1.747 -0.449", "H 1.149 1.413 0.467", "H -0.219 -0.029 2.763", "H -0.950 2.239 2.430", "H -2.228 0.418 1.516"], "the reactants' complex": ["O 0.675 -2.328 -0.965", "Si -0.036 -1.226 0.070", "O 0.887 -1.184 1.457", "O -0.118 0.247 -0.565", "C -1.689 -1.977 0.476", "Si -2.826 -0.950 1.547", "O 0.546 2.138 1.068", "O 1.657 1.484 1.722", "O 1.838 0.985 -2.166", "O -2.229 0.956 -2.011", "O 3.521 1.708 -0.175", "H 1.566 -2.114 -1.280", "H 1.239 -0.290 1.671", "H 0.229 1.419 0.413", "H -2.219 -2.197 -0.468", "H -1.525 -2.946 0.982", "H -4.069 -1.696 1.881", "H -2.173 -0.573 2.829", "H -3.231 0.304 0.858", "H 2.404 1.609 1.065", "H 2.117 0.209 -2.673", "H 1.071 0.668 -1.594", "H -1.442 0.679 -1.456", "H -2.964 0.993 -1.382", "H 3.802 2.621 -0.339", "H 2.967 1.459 -0.964"], "saddle 1": ["O 1.095 1.809 -0.967", "Si -0.361 1.019 -1.146", "O -0.862 1.714 -2.608", "O -1.554 1.581 -0.140", "C -0.427 -0.767 -1.683", "Si 1.051 -1.350 -2.666", "O 0.476 -0.070 0.786", "O 1.275 0.851 1.593", "O -1.189 1.642 2.661", "O -1.229 -1.073 2.511", "O 1.917 -2.291 0.883", "H 1.479 1.659 -0.079", "H -0.868 2.682 -2.622", "H -1.411 1.546 0.828", "H -1.315 -0.892 -2.327", "H -0.549 -1.437 -0.819", "H 0.935 -2.796 -3.002", "H 1.163 -0.606 -3.950", "H 2.326 -1.165 -1.929", "H 0.586 1.325 2.109", "H -1.666 2.182 3.307", "H -1.412 0.699 2.849", "H -0.579 -0.753 1.804", "H -1.986 -1.423 2.018", "H 1.728 -2.640 1.765", "H 1.377 -1.446 0.825"], "intermediate 1": ["O 1.477 0.346 0.905", "Si 0.935 -0.175 -0.640", "O 1.351 0.833 -1.928", "O 2.331 -1.195 -0.924", "C -0.249 -1.641 -0.710", "Si -0.847 -2.042 -2.429", "O -0.624 0.848 -0.373", "O -0.499 2.278 -0.610", "O -0.205 -0.472 3.041", "O -2.380 0.588 1.614", "O 0.729 2.789 1.778", "H 2.363 0.012 1.110", "H 0.810 1.642 -1.924", "H 3.106 -0.707 -1.236", "H 0.265 -2.534 -0.318", "H -1.142 -1.468 -0.088", "H -1.743 -3.233 -2.437", "H 0.281 -2.341 -3.352", "H -1.617 -0.913 -3.018", "H -0.129 2.612 0.248", "H 0.440 -0.235 2.341", "H -1.055 -0.162 2.660", "H 0.122 2.673 2.525", "H -3.046 -0.056 1.331", "H 1.081 1.882 1.594", "H -1.754 0.670 0.840"], "saddle 2": ["O 0.023 -0.297 2.971", "Si -0.026 -0.206 1.289", "O 0.349 1.476 1.198", "O 1.357 -0.855 0.627", "C -1.041 -2.064 1.282", "Si -1.503 -2.839 -0.332", "O -1.405 -0.115 0.313", "O -1.659 1.421 -0.491", "O -0.230 0.772 -2.671", "O 2.653 2.520 0.291", "O 2.309 0.502 -1.594", "H 0.350 0.521 3.373", "H -0.335 1.918 0.657", "H 1.738 -0.370 -0.144", "H -0.187 -2.582 1.752", "H -1.879 -2.035 1.991", "H -2.858 -2.425 -0.783", "H -1.533 -4.334 -0.259", "H -0.536 -2.509 -1.414", "H -2.629 1.411 -0.449", "H -0.326 1.473 -3.331", "H -0.827 1.036 -1.920", "H 2.497 1.318 -1.079", "H 1.807 2.166 0.682", "H 1.430 0.656 -2.016", "H 2.458 3.440 0.057"], "the products' complex": ["O -0.068 3.225 -0.891", "Si -0.339 1.849 -0.008", "O -0.854 0.666 -0.936", "O -1.448 2.292 1.154", "C 1.340 -1.871 -1.664", "Si 2.746 -0.598 -1.705", "O 1.094 1.520 0.760", "O 0.320 -1.636 -0.692", "O -1.933 -0.199 2.410", "O -2.920 -0.695 -0.069", "O 0.745 -0.983 1.936", "H 0.263 3.998 -0.410", "H 1.100 0.663 1.248", "H -1.702 1.556 1.750", "H 0.904 -1.953 -2.679", "H 1.789 -2.856 -1.446", "H 2.274 0.740 -2.139", "H 3.761 -1.077 -2.682", "H 3.389 -0.474 -0.372", "H -2.173 -0.132 -0.454", "H -2.416 -0.484 1.590", "H -0.111 -0.733 -0.846", "H -3.734 -0.201 -0.249", "H -2.502 -0.439 3.156", "H 0.657 -1.363 1.027", "H -0.181 -0.815 2.216"]}, "run_times": ["search by a learned potential (OrbMol-v2) plus a model of solvation (26 atoms): 850 s on 32 vCPUs (AMD EPYC).", "convergence of saddles, with the descents to their ends, by B3LYP-D4 in C-PCM water, in PySCF, 5 runs (26 atoms): 58 to 923 s each on 8 vCPUs (AMD EPYC, Intel Xeon).", "relaxation of the lowest candidates by B3LYP-D4 in C-PCM water, in PySCF, 3 runs (26 atoms): 375 to 439 s each on 8 vCPUs (AMD EPYC, Intel Xeon).", "vibrations by B3LYP-D4 in C-PCM water, in PySCF, 6 runs (15 to 26 atoms): 154 to 899 s each on 16 vCPUs (AMD EPYC, Intel Xeon).", "search by a learned potential (OrbMol-v2) plus a model of solvation, 3 runs (12 to 15 atoms): 36 to 329 s each on 16 vCPUs (AMD EPYC, Intel Xeon).", "relaxation of the lowest candidates by B3LYP-D4 in C-PCM water, in PySCF, 5 runs (3 to 15 atoms): 17 to 429 s each on 4 vCPUs (AMD EPYC).", "vibrations by B3LYP-D4 in C-PCM water, in PySCF, 4 runs (3 to 14 atoms): 7 to 440 s each on 4 vCPUs (AMD EPYC).", "search by a learned potential (OrbMol-v2) plus a model of solvation, 2 runs (3 to 4 atoms): 10 to 60 s each on 4 vCPUs (AMD EPYC).", "def2-TZVPD single points in PySCF, in four functionals in SMD water, and in ωB97M-V also in C-PCM and a vacuum, 10 runs (3 to 26 atoms): 18 to 1,068 s each on 4 vCPUs (AMD EPYC, Intel Xeon)."]}